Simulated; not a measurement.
{"formula": "TlBiS2", "space_group": "R-3m", "property": "point defect", "of": {"defect": "Tb on Bi's site"}, "method": {"name": "HSE06 supercell at one k-point, with the atoms held where r²SCAN+rVV10 left them after a search in PBEsol, and corrected for its size, with the 4f electrons of Tb held in the core, as many as Tb³⁺ has", "program": "VASP 6.6.1, with our DFT code for the band gap and the permittivities, and pydefect 0.10.1 for the correction", "known_error": "This sort of defect wasn't checked systematically, but donors' levels deeper than 0.1 eV were 0.3 eV from measured ones on average, and anion vacancies' 0.5 eV; any level at which the 4f shell of Tb gains or loses an electron is missing, and so is any charge that needs one."}, "notes": ["Charges from +2 to −2 were calculated, in a supercell of 48 atoms whose images lie 11.3 Å apart. There, at one mean-value k-point, away from Γ, VASP relaxed 17 defect structures with PBEsol, and then, with r²SCAN+rVV10, the best at each charge that the defect held. A relaxation stops, often at its first step in the second functional, once it is predicted to gain under 4 meV more in the first or 8 meV in the second, and that gain is counted. One that runs out of steps may have up to 50 meV left. The size correction (after Kumagai and Oba) uses a static permittivity of 63 to 101 by axis.", "The 4f electrons of Tb are held in the core, so any band edge, level or trapping that they would bring is left out.", "An electron that might trap itself beside it wasn't sought. Only the nearest neighbours are listed, so longer bonds may be left out.", "The remaining notes are on the crystal's structure and ground state.", "The ground state's two gaps alone don't show whether spin–orbit coupling has inverted the bands.", "Without spin–orbit coupling, the gap in r²SCAN+rVV10 of a compound of Pb, Bi or Po can be far wider than the real one, as it is in PbTe and Bi₂Te₃.", "With spin–orbit coupling a gap in r²SCAN+rVV10 is usually too narrow, unless the bands are inverted, so it needn't be nearer the real one than the gap without."], "structure": {"cell": {"a": 4.095, "c": 22.098}, "sites": [["Tl", "3a", 0, 0, 0], ["Bi", "3b", 0, 0, 0.5], ["S", "6c", 0, 0, 0.2376]], "relaxed_in": "r²SCAN+rVV10", "starting_structure": "a measured one from the Crystallography Open Database"}, "values": {"host_band_gap_eV": 0.83, "stable_charges": [0], "transition_levels": []}, "ground_state": {"method": "r²SCAN+rVV10", "program": "our DFT code", "energy_above_hull_meV_per_atom": 0, "magnetic_order": "none"}, "notes_on_the_results": {"notes": ["VASP then ran HSE06 on one of the defect's structures and on the perfect cell, with the atoms held. Those are the states that were stable in r²SCAN or might become so, and the hybrid hasn't tested any other charge. The valence-band top is the perfect cell's highest level, moved by r²SCAN's step from its k-point to the true top, and the gap of 0.8 eV is HSE06's by our DFT code. These values leave out spin–orbit coupling, which narrows the ground state's gap by 0.52 eV.", "The defect is neutral at every Fermi level, with no level found in the gap. No positive state was found to be stable in the gap. No negative state was found to be stable in the gap.", "Counting from the valence-band top, the study from r²SCAN+rVV10's energies, in the same gap, has no level in the gap.", "At a charge of 0, it has 6 S at 2.76 Å, where Bi had 6 S at 2.84 Å."]}, "run_times": {"this_property": ["Our DFT code, r²SCAN single point, 2 runs (4 atoms): 3 s (100 k-points) and 3 s (392 k-points) on 4 vCPUs (AMD EPYC).", "Our DFT code, r²SCAN single point with band energies, 2 runs (4 atoms, 256 k-points): 3 s (bands at 14 k-points) and 5 s (bands at 150 k-points) on 4 vCPUs (AMD EPYC).", "Our DFT code, HSE06 single point with band energies (4 atoms, 196 k-points, bands at 1 k-point): 44 s on 16 vCPUs (Intel Xeon).", "Our DFT code, r²SCAN single point with band energies (4 atoms, 196 k-points, bands at 4 k-points): 7 s on 4 vCPUs (Intel Xeon).", "Our DFT code, r²SCAN DFPT Γ-point phonons, permittivity and Born charges with their ground state (4 atoms, 392 k-points, further k-points of its own for the field's response): 30 s on 16 vCPUs (Intel Xeon).", "Our DFT code, r²SCAN DFPT Γ-point phonons with their ground state (4 atoms, 1,728 k-points): 38 s on 16 vCPUs (Intel Xeon).", "pydefect, finite-size charge corrections, 15 runs: 2 to 3 s each on 4 vCPUs, summing to 38 s.", "Its runs, timed or not, include those on the perfect crystal, and the semilocal search for the defect's structures."]}}